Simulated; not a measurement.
{"formula": "Sn4TeS3", "space_group": "Pm", "property": "Raman spectrum", "method": {"name": "harmonic modes at Γ, from force constants by displacements in r²SCAN+rVV10, and Born charges and Raman tensors by perturbation theory in r²SCAN, with Placzek's formula for a powder's areas at 532 nm and 300 K, off resonance", "program": "The DFT code, with our own scripts for the modes, their symmetries and their areas", "known_error": "In our tests on 40 insulators, half of 110 measured Raman lines were met within 1.4%, and nine in ten within 7%; the line of largest area was the one that is measured strongest in 8 of 10 crystals (whose spectra we took from memory), and no efficiency was set against a measured one."}, "notes": ["Strongest means of largest area. Widths aren't calculated, and a narrow line may stand taller.", "Only a few kinds of bond are examined in naming a mode's motion, so it may also stretch others.", "Stability away from Γ wasn't calculated.", "The values leave out spin–orbit coupling.", "The remaining notes are on the crystal's structure and ground state.", "Without spin–orbit coupling, a narrow gap in r²SCAN+rVV10 of a compound of Sb, Te, Hg or Tl can be too wide as well as too narrow."], "caution": "Some of these results are doubtful; see the notes after them.", "values": {"lines_allowed_by_symmetry": 21, "strongest_line_cm-1": 128, "strongest_line_percent_of_area": 29, "strongest_line_efficiency_1e-9_per_cm_per_sr": 91000, "total_efficiency_1e-9_per_cm_per_sr": 320000, "lines": [{"frequency_cm-1": 37, "symmetry": "A′", "area_percent_of_strongest": null, "kinetic_energy_and_motion": "Sn 78%"}, {"frequency_cm-1": 39, "symmetry": "A″", "area_percent_of_strongest": null, "kinetic_energy_and_motion": "Sn 68%, Te 23%"}, {"frequency_cm-1": 55, "symmetry": "A″", "area_percent_of_strongest": "<1", "kinetic_energy_and_motion": "Sn 88%"}, {"frequency_cm-1": 56, "symmetry": "A′", "area_percent_of_strongest": 20, "kinetic_energy_and_motion": "Sn 80%"}, {"frequency_cm-1": 60, "symmetry": "A′", "area_percent_of_strongest": 8, "kinetic_energy_and_motion": "Sn 76%, Te 19%"}, {"frequency_cm-1": 69, "symmetry": "A″", "area_percent_of_strongest": 16, "kinetic_energy_and_motion": "Sn 94%"}, {"frequency_cm-1": 74, "symmetry": "A′", "area_percent_of_strongest": 57, "kinetic_energy_and_motion": "Sn 63%, Te 28%"}, {"frequency_cm-1": 91, "symmetry": "A′", "area_percent_of_strongest": 10, "kinetic_energy_and_motion": "Sn 84%"}, {"frequency_cm-1": 98, "symmetry": "A′", "area_percent_of_strongest": 5, "kinetic_energy_and_motion": "Sn 84%"}, {"frequency_cm-1": 118, "symmetry": "A′", "area_percent_of_strongest": 36, "kinetic_energy_and_motion": "Sn 57%, Te 38%"}, {"frequency_cm-1": 122, "symmetry": "A″", "area_percent_of_strongest": 66, "kinetic_energy_and_motion": "Te 51%, Sn 48%"}, {"frequency_cm-1": 128, "symmetry": "A′", "area_percent_of_strongest": 100, "kinetic_energy_and_motion": "Te 52%, Sn 48%"}, {"frequency_cm-1": 175, "symmetry": "A″", "area_percent_of_strongest": 5, "kinetic_energy_and_motion": "S 81%, Sn 19%; stretches Sn–S"}, {"frequency_cm-1": 191, "symmetry": "A′", "area_percent_of_strongest": 9, "kinetic_energy_and_motion": "S 76%, Sn 23%; stretches Sn–S"}, {"frequency_cm-1": 191, "symmetry": "A″", "area_percent_of_strongest": 5, "kinetic_energy_and_motion": "S 89%; stretches Sn–S"}, {"frequency_cm-1": 203, "symmetry": "A″", "area_percent_of_strongest": 2, "kinetic_energy_and_motion": "S 94%; stretches Sn–S"}, {"frequency_cm-1": 208, "symmetry": "A′", "area_percent_of_strongest": 5, "kinetic_energy_and_motion": "S 80%, Sn 19%; stretches Sn–S"}, {"frequency_cm-1": 225, "symmetry": "A′", "area_percent_of_strongest": 2, "kinetic_energy_and_motion": "S 84%; stretches Sn–S"}, {"frequency_cm-1": 231, "symmetry": "A′", "area_percent_of_strongest": 2, "kinetic_energy_and_motion": "S 88%; stretches Sn–S"}, {"frequency_cm-1": 241, "symmetry": "A′", "area_percent_of_strongest": "<1", "kinetic_energy_and_motion": "S 91%; stretches Sn–S"}, {"frequency_cm-1": 280, "symmetry": "A′", "area_percent_of_strongest": "<1", "kinetic_energy_and_motion": "S 84%, Sn 16%; stretches Sn–S"}], "optical_modes_by_where_symmetry_allows_them": {"Raman and infrared": "14A′ + 7A″"}, "mean_electronic_permittivity": 15.24}, "structure": {"cell": {"a": 4.664, "b": 4.065, "c": 11.295, "beta": 90.16}, "sites": [["Sn", "1a", 0, 0, 0], ["Sn", "1a", 0.1955, 0, 0.4691], ["Sn", "1b", 0.4037, 0.5, 0.7254], ["Sn", "1b", 0.702, 0.5, 0.2116], ["Te", "1a", 0.8493, 0, 0.7415], ["S", "1a", 0.3414, 0, 0.2413], ["S", "1b", 0.351, 0.5, 0.9572], ["S", "1b", 0.8361, 0.5, 0.4359]], "relaxed_in": "r²SCAN+rVV10", "starting_structure": "a calculated one, made by putting other elements into a structure from the Materials Project or the Crystallography Open Database and relaxing it with the learned potential PET-OMat"}, "ground_state": {"method": "r²SCAN+rVV10", "program": "dft", "energy_above_hull_meV_per_atom": 32, "magnetic_order": "none"}, "notes_on_the_results": {"notes": ["Its lines under 50 cm⁻¹ aren't counted among the strongest, in the shares or in the efficiencies. They lie close to the laser's own line, and their areas go nearly as the inverse square of an unsure frequency. As calculated, and in percent of the strongest line above 50 cm⁻¹, those areas are 22 at 37 and 9 at 39 cm⁻¹.", "The line at 122 cm⁻¹ is 66% as strong as the strongest, so the calculation's error could make them change places.", "In the vibration at 128 cm⁻¹, with the largest move of an atom taken as 0.1 Å, the first-order changes of length include −0.01 to +0.02 Å for Sn–S (2.61 to 2.66 Å long, and changing most at 2.66) and −0.15 to +0.14 Å for Sn–Te (2.91 to 3.48 Å long, and changing most at 3.29).", "For the three strongest lines above 50 cm⁻¹, the sites with at least 15% of the kinetic energy are: Te (52%) and Sn3 (41%) in the A′ line at 128 cm⁻¹; Te (51%) and Sn3 (46%) in the A″ line at 122 cm⁻¹; Sn3 (35%), Te (28%) and Sn1 (15%) in the A′ line at 74 cm⁻¹. An element's sites are numbered in the structure's order.", "With a least direct gap of only 0.92 eV in r²SCAN+rVV10, the Raman strengths are rough, and in our test a gap of 1.2 eV gave ZnO the wrong strongest line. They grow fast as a gap narrows, so any error in the gap shows in them, and a laser of 2.33 eV that is near the real gap, or above it, gives other strengths, by resonance.", "Polar modes are given at their transverse frequencies, with only the Raman area that is scattered within about 15 cm⁻¹ of those. Their longitudinal and oblique waves scatter at other frequencies, up to 296 cm⁻¹, and are left out of the lines, the total and the shares."]}, "run_times": {"this_property": ["r²SCAN+rVV10 finite-difference Γ-point phonons with their ground state (8 atoms, 100 k-points): 8 s on one H100 GPU.", "r²SCAN DFPT permittivity and Born charges with their ground state (8 atoms, 100 k-points, 440-point k-mesh for the density and further k-points of its own for the field's response): 14 min on 4 vCPUs (Intel Xeon 6975P-C).", "r²SCAN DFPT Raman tensors and χ⁽²⁾ with their ground state (8 atoms, 60 k-points, 2,016-point k-mesh for the density and further k-points of its own for the field's response): 37 min on 16 vCPUs (Intel Xeon).", "Together these used 11 vCPU-hours and 8 s of an H100."]}}